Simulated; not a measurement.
{"formula": "NaClO4·H2O", "space_group": "C2/c", "property": "large polarons", "method": {"name": "r²SCAN, by Fröhlich's model and Feynman's solution of it, from the band masses, the Born charges and the vibrations at Γ", "program": "dft", "known_error": "In our tests on six simple semiconductors and halides, the electrons' coupling lay within 20% of the value that follows from measurements in five (listed by Devreese, arXiv:cond-mat/0004497) and was half of it in CuCl (whose measured phonon we took from memory), and holes, edges of d or f bands and compounds of Pb, Bi or Po weren't tested."}, "notes": ["Masses are in electron masses, at the polar phonons' energy from each band edge, and α is the Fröhlich coupling. The model leaves out short-range forces, which can trap a carrier whatever its α.", "Here k is in the reciprocal vectors of the cell that is given.", "The remaining notes are on the crystal's structure and ground state.", "The gap in r²SCAN is typically 20 to 30% too narrow, by our tests."], "caution": "Some of these results are doubtful; see the notes after them.", "structure": {"cell": {"a": 15.365, "b": 5.502, "c": 10.93, "beta": 109.79}, "sites": [["Na", "4c", 0.25, 0.25, 0], ["Na", "4e", 0, 0.5392, 0.25], ["H", "8f", 0.1072, 0.426, 0.5187], ["H", "8f", 0.1467, 0.3082, 0.422], ["Cl", "8f", 0.1274, 0.0262, 0.1962], ["O", "8f", 0.068, 0.1814, 0.6459], ["O", "8f", 0.0758, 0.2485, 0.1554], ["O", "8f", 0.1274, 0.4638, 0.4461], ["O", "8f", 0.1611, 0.0158, 0.3377], ["O", "8f", 0.2044, 0.0183, 0.1493]], "relaxed_in": "r²SCAN", "starting_structure": "a measured one from the Crystallography Open Database"}, "values": {"electron_frohlich_coupling": 4.24, "electron_polaron_binding_meV": 189, "electron_polaron_mass_m_e": 1.6, "hole_frohlich_coupling": 18.1, "hole_polaron_binding_meV": null, "hole_polaron_mass_m_e": null, "mean_longitudinal_polar_phonon_meV": 42}, "ground_state": {"method": "r²SCAN", "program": "dft", "energy_above_hull_meV_per_atom": 46, "magnetic_order": "none"}, "notes_on_the_results": {"notes": ["ε∞ is 2.06 and ε₀ is 4.80, and 1/ε∞ − 1/ε₀, as a mean over directions, is 0.275. The longitudinal polar modes that screen most lie between 12 and 147 meV. One mean stands for them only roughly.", "Electrons, at Γ: the conductivity mass is 0.59, and α uses ⟨√m⟩² = 0.59. Summed over the polar modes, α is 4.24, and with a mean phonon of 42 meV the length √(ħ/2mω) is 12.4 Å. The polaron is bound by 189 meV, and its mass is 1.6.", "Holes, at a point near k = (0.7, 0, −0.56): the conductivity mass is 7.2, and α uses ⟨√m⟩² = 12, over 2 bands. Summed over the polar modes, α is 18.08, and with a mean phonon of 43 meV the length √(ħ/2mω) is 2.8 Å. The polaron is bound by 1620 meV, and its mass is 87000. With the band's anisotropy, the coupling is taken to add to the polaron's mass as α = 28.35 would in a round band. The bands' mixing, which is left out, would make the polaron heavier. By direction and band, the masses run from about 2.8 to 100 or more, so one mass stands for them only roughly. The polaron's binding and mass count as no value, since so strongly coupled a carrier may well trap itself and hop, which a large polaron's model doesn't describe. At Γ the valence bands are within 0.02 eV of this edge, which a parabola with that conductivity mass wouldn't be, so the holes' values are rough.", "The lowest vibration at Γ, at 31 cm⁻¹, is too near zero to tell whether the crystal would distort."]}, "run_times": {"this_property": ["r²SCAN DFPT Γ-point phonons, permittivity and Born charges with their ground state (36 atoms, 24 k-points, further k-points of its own for the field's response): 85 s on 16 vCPUs (AMD EPYC).", "r²SCAN single point with band energies, 2 runs (36 atoms, 24 k-points): 17 s (bands at 105 k-points) and 23 s (bands at 196 k-points) on 16 vCPUs (AMD EPYC).", "Together these used 33 vCPU-minutes."]}}